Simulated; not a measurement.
{"step": "SiFN(CH3)2* → N(CH3)2* + SiF*", "face": "ZrSi₂(021)", "about": "Part of a network of reactions for the thermal atomic layer deposition of ZrSi2 on itself. The slab was cut from the crystal at rev-vdW-DF2's lattice (a = 3.698, b = 14.789, c = 3.674 Å), and is 8.9 Å thick, with its lowest 56% of atoms held and Si outermost. In rev-vdW-DF2 it had the lowest surface energy, by only 2.8%, of 36 endings of 9 low-index faces that aren't polar, each in its smallest cell, at chemical potentials midway between those of the film's equilibria with its two neighbouring solids. In rev-vdW-DF2's tests of this slab with Cl, CO and an adatom, a finer k-mesh than the energies' moved an energy of adsorption by up to 0.02 eV (1.3%), a wider cell (where the site was the same) by 0.03 eV (2.3%), and more held layers by 0.10 eV (7.1%), where the percentages are of those energies' mean size. By rev-vdW-DF2's static energies this ending would take up more Si even at the film's Si-poor limit, so a lone fragment here binds to a face that would probably be partly covered.", "method": "Plane-wave PAW DFT in our DFT code. rev-vdW-DF2 made the structures and vibrations, from starts that learned potentials proposed, and r²SCAN+rVV10, optB88-vdW and RPBE are single points on those structures. optB88-vdW is close kin to rev-vdW-DF2, so their agreement shows little, and RPBE has no dispersion, so it binds large fragments too weakly. A star marks what is adsorbed. Each fragment is alone in its cell on a clean face, where a film that grows is crowded and rough. Energies are electronic, with no zero-point energy unless they say so. The slab is Zr18Si36, with its lowest 30 atoms held, in a cell of 0.92 nm² by 25 Å, with a dipole correction. Its k-mesh is 2×2 shifted for structures and 3×3 for energies, which are extrapolated from a Gaussian smearing of 0.2 eV. Each energy had a search for lower electronic states. rev-vdW-DF2's also tested for a magnet, and the other methods have spin only where it found one. Wavenumbers are with the slab held still, so by the reduced mass the stretch of a bond to one of its atoms is too low, by up to about half where that atom is much the lighter. Reactants and products are each at their lowest found, and apart, from runs that aren't among those timed here. Atoms count as bonded within 1.22 times the sum of their covalent radii plus 0.1 Å, and hollows of different stacking aren't told apart.", "search": "The learned potential PET-MAD began 18 scans and 40 guesses with the bonds half made, and refined the lowest, which it also tried at 24 other places. Another learned potential climbed from 32 copies of the lowest tops. DFT tried 4 of the lowest paths, and a lower one may exist. Moves between sites and conformers are taken to be faster than the step. One calculator jumped between all these structures, which is the likely cause of any warning on its trajectory's energy.", "known_errors": ["Against 15 barriers of small molecules on Ru, Rh, Ir and NiAl, derived from measurements (three are those of functionals that match molecular beams, one of them RPBE), the mean absolute error was 0.41 eV (46% of the mean size) in rev-vdW-DF2, 0.50 (55%) in r²SCAN+rVV10, 0.35 (39%) in optB88-vdW and 0.16 (18%) in RPBE. On average rev-vdW-DF2 put the 7 from the gas 0.56 eV (77%) too low, the 5 splittings on the surface 0.29 eV (31%) too low and the 3 recombinations 0.28 eV (22%) too high. In rev-vdW-DF2, 29 differences between them of over 0.2 eV (0.87 on average) were 58% off, and 86% had the right sign. So rev-vdW-DF2 missed our pass mark (0.2 eV and 25%, with differences under 50% off and 85% right in sign). RPBE met it. Trends between faces are barely tested. No measured case had a halogen, a precursor or a large ligand, or was on Mo or a silicide.", "A random 162 steps were searched again on PET-MAD alone, about three times as hard and from another seed. In rev-vdW-DF2 its top was over 0.1 eV lower (about 14% of a typical barrier) in 24, and that much higher in 11. Only 10 of the lower ones were converged saddles that lead to the products, and those were at most 0.5 eV lower.", "As a test of the program alone, VASP made r²SCAN+rVV10 single points on the same structures for 1099 steps of smaller fragments without spin. Its barriers differed from our DFT code's by a mean 0.004 eV (0.6% of their mean size), and by at most 0.03."], "outcome": "The top is a saddle that was converged on DFT's forces, with a negative curvature along its mode. DFT relaxations from its two sides gave the structures before and after it. Those could stop at 0.05 eV/Å, so either may be a shelf and no true minimum.", "top_above_the_reactants_eV": {"rev-vdW-DF2": 0.51, "r²SCAN+rVV10": 0.66, "optB88-vdW": 0.56, "RPBE": 0.65, "range": "0.15 eV, 25% of their mean size (0.15 eV without RPBE)"}, "reaction_energy_eV": {"rev-vdW-DF2": -0.75, "r²SCAN+rVV10": -0.72, "optB88-vdW": -0.64, "RPBE": -0.52, "range": "0.23 eV, 35% of their mean size (0.11 eV without RPBE)", "signs": "agree"}, "rates": {"about": "By transition-state theory, at kT/h over the highest in free energy of the top and the two sides, with no tunnelling, diffusion or count of equivalent paths. Where two fragments meet, a constant is per site, and is to be multiplied by both coverages. The adsorbate's atoms vibrate harmonically on a rigid slab, with imaginary modes and those under 50 cm⁻¹ raised to that, which understates the entropy of what is loosely bound.", "°C": [200, 300, 400], "forward": {"rev-vdW-DF2_zero_point_change_to_the_top_eV": -0.04, "rev-vdW-DF2_prefactor_over_the_top_at_300_°C_per_s": "3.0e+12", "log10_rate_constant_per_s": {"rev-vdW-DF2": [7.4, 8.4, 9.0], "r²SCAN+rVV10": [5.8, 7.0, 7.8], "optB88-vdW": [6.8, 7.9, 8.6], "RPBE": [5.9, 7.1, 7.9], "range": [1.6, 1.4, 1.2], "range_without_RPBE": [1.6, 1.4, 1.2]}}, "backward": {"rev-vdW-DF2_zero_point_change_to_the_top_eV": -0.03, "rev-vdW-DF2_prefactor_over_the_top_at_300_°C_per_s": "1.4e+13", "log10_rate_constant_per_s": {"rev-vdW-DF2": [0.1, 2.4, 4.1], "r²SCAN+rVV10": [-1.3, 1.3, 3.1], "optB88-vdW": [0.7, 2.9, 4.5], "RPBE": [1.0, 3.2, 4.7], "range": [2.3, 1.9, 1.6], "range_without_RPBE": [2.0, 1.6, 1.4]}}}, "in_rev-vdW-DF2": {"apart": {"SiFN(CH3)2*": "Si to 2 Si and 1 Zr", "N(CH3)2*": "N to 1 Si and 1 Zr", "SiF*": "Si to 3 Si and 2 Zr"}, "along_the_path": {"before": {"eV_against_the_top_on_the_structures_mesh": -0.27, "parting_N5–Si10_Å": 1.92, "bonded": "N to 1 Si; Si to 3 Si and 2 Zr"}, "top": {"eV_against_the_top_on_the_structures_mesh": 0.0, "parting_N5–Si10_Å": 2.49, "bonded": "N to 1 Si; Si to 3 Si and 2 Zr"}, "after": {"eV_against_the_top_on_the_structures_mesh": -0.37, "parting_N5–Si10_Å": 3.46, "bonded": "N to 1 Si and 1 Zr; Si to 3 Si and 2 Zr"}}, "at_the_top": {"bonds_to_the_slab_Å": {"N5–Si(s)": [1.82], "Si10–Si(s)": [2.44, 2.52, 2.82], "Si10–Zr(s)": [2.83, 2.92]}, "own_bonds_Å": {"C1–N5": 1.46, "N5–C6": 1.46, "Si10–F11": 1.63}, "bader_charge_e": -0.87, "bader_charges_e": {"C1": 0.32, "N5": -1.38, "C6": 0.33, "Si10": 0.68, "F11": -0.87}, "work_function_eV": {"clean": 4.95, "with_it": 4.46}, "d_band_centre_of_the_bonded_atoms_when_clean_eV": 1.31, "largest_move_of_a_slab_atom_Å": 0.19, "wavenumbers_cm-1": "125i 64 102 124 129 145 181 200 214 250 265 286 314 517 775 908 1032 1062 1108 1143 1215 1384 1405 1410 1421 1428 1446 2879 2885 2932 2952 2975 2986", "structure_Å": "C1 0.00 0.00 2.19; H2 -0.22 -1.08 2.31; H3 -0.82 0.44 1.60; H4 0.01 0.48 3.18; N5 1.28 0.21 1.52; C6 2.41 -0.15 2.36; H7 3.36 0.17 1.89; H8 2.47 -1.23 2.55; H9 2.32 0.37 3.33; Si10 1.20 2.55 0.66; F11 1.08 2.96 2.23; Si(s) 1.36 0.22 -0.29; Si(s) 1.69 2.29 -2.10; Zr(s) -0.90 1.80 -1.08; Zr(s) 1.09 4.85 -1.14; Si(s) 3.28 3.23 -0.44"}}, "run_times": ["a search for a fragment's poses with the learned potential PET-MAD (65 atoms): 404 s on 16 vCPUs (AMD EPYC).", "a search for a step's saddles with the learned potential PET-MAD (65 atoms): 334 s on 16 vCPUs (Intel Xeon).", "rev-vdW-DF2 search for a saddle and its ends in our DFT code, with the learned potential PET-MAD choosing the steps, 2 runs (65 atoms): 254 to 550 s each on 16 vCPUs (AMD EPYC).", "rev-vdW-DF2 relaxation of a slab in our DFT code (54 atoms): 18 s on 16 vCPUs (AMD EPYC).", "rev-vdW-DF2 single point on a slab in our DFT code, with a search for lower electronic states, 3 runs (54 to 65 atoms): 11 to 107 s each on 16 vCPUs (AMD EPYC).", "r²SCAN+rVV10 single point on a slab in our DFT code, with a search for lower electronic states, 2 runs (54 to 65 atoms): 86 to 105 s each on 16 vCPUs (AMD EPYC, Intel Xeon).", "optB88-vdW single point on a slab in our DFT code, with a search for lower electronic states, 2 runs (54 to 65 atoms): 50 to 66 s each on 16 vCPUs (Intel Xeon).", "RPBE single point on a slab in our DFT code, with a search for lower electronic states, 2 runs (54 to 65 atoms): 16 to 26 s each on 16 vCPUs (AMD EPYC).", "searches for saddles and their ends with a learned potential, and not DFT (65 atoms): 58 s on one shared H100.", "rev-vdW-DF2 force constants of an adsorbate by finite differences in our DFT code, 2 runs (65 atoms): 410 to 743 s each on 16 vCPUs (AMD EPYC, Intel Xeon)."]}